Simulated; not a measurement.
{"material": "amorphous Co₈₂B₁₃Fe₅", "nominal_atomic_percent": {"B": 13.0, "Co": 82.0, "Fe": 5.0}, "how_its_cells_were_made": "The learned potential PET-OMat-S 1.0 cooled 4 melts of about 100 atoms (starting temperature 2600 to 2700 K) at 70 to 74 K/ps, with its pressure corrected to DFT's, to 45% of their starting temperature, and then to 300 K in a few ps. VASP, in r²SCAN at one k-point, with collinear spin from a ferromagnetic start, then relaxed each glass's atoms and volume at 0 K. So fast a quench leaves more disorder than a real glass has, and the composition may really crystallise or unmix.", "cell": "Number 2 of 4. One cell's values scatter about the glass's.", "atoms_in_the_cell": {"B": 13, "Co": 83, "Fe": 5}, "structure": {"method": "A learned potential's quench, relaxed in r²SCAN by VASP.", "cubic_cell_side_angstrom": 10.124, "positions_angstrom": {"B": [[7.93, 0.77, 5.13], [4.34, 5.55, 5.9], [6.29, 5.77, 0.64], [7.34, 6.17, 6.81], [2.88, 0.85, 8.75], [2.62, 5.57, 3.07], [2.55, 1.87, 1.62], [9.48, 7.8, 4.4], [6.09, 3.53, 4.07], [0.72, 0.68, 3.74], [5.43, 2.81, 8.67], [8.72, 0.62, 1.15], [3.93, 0.42, 4.37]], "Co": [[3.69, 8.74, 5.22], [0.47, 4.29, 0.91], [9.35, 7.1, 8.78], [3.28, 6.48, 9.11], [9.76, 9.97, 5.42], [7.62, 7.49, 0.35], [1.32, 8.27, 4.95], [8.84, 1.8, 7.02], [5.42, 7.26, 9.56], [2.48, 9.75, 3.07], [1.39, 7.75, 9.36], [1.44, 4.29, 4.34], [8.3, 5.05, 0.91], [5.18, 9.08, 3.32], [3.16, 7.52, 3.1], [4.98, 4.66, 9.19], [3.52, 8.98, 8.83], [6.59, 5.25, 2.88], [5.03, 6.66, 4.14], [3.66, 7.41, 7.0], [7.72, 8.97, 4.33], [7.98, 6.33, 4.68], [5.51, 9.42, 0.66], [8.85, 1.08, 3.27], [0.34, 2.86, 2.85], [9.4, 4.97, 2.99], [2.64, 6.25, 5.04], [3.33, 2.74, 8.26], [5.45, 6.03, 7.44], [2.11, 6.15, 1.15], [8.91, 2.62, 1.0], [4.4, 0.97, 2.39], [7.28, 7.83, 8.11], [5.09, 3.15, 2.44], [2.04, 0.48, 5.34], [7.37, 2.19, 9.16], [1.41, 8.53, 1.39], [4.88, 3.57, 6.7], [4.74, 2.15, 4.8], [2.63, 3.83, 2.04], [7.03, 2.52, 5.45], [6.67, 1.4, 1.2], [2.77, 4.36, 9.88], [6.19, 1.43, 7.29], [9.97, 6.67, 0.92], [3.07, 0.25, 0.64], [6.32, 4.99, 5.41], [9.51, 1.21, 9.34], [4.17, 2.56, 0.42], [1.15, 1.46, 7.5], [5.91, 7.37, 2.0], [0.84, 6.77, 3.12], [9.43, 9.04, 0.34], [2.66, 2.82, 5.94], [2.95, 4.99, 7.32], [6.5, 1.11, 3.52], [6.25, 7.74, 5.8], [8.91, 7.71, 6.35], [7.47, 9.35, 1.98], [0.15, 5.98, 5.22], [9.3, 3.67, 8.94], [9.66, 9.35, 7.96], [6.44, 3.69, 0.62], [7.66, 9.77, 6.8], [4.95, 0.87, 9.19], [0.89, 5.34, 8.96], [8.38, 7.19, 2.58], [1.25, 10.01, 9.45], [4.43, 5.47, 1.51], [0.35, 2.19, 5.21], [7.37, 9.92, 9.36], [7.38, 5.57, 8.97], [0.71, 0.8, 1.61], [7.22, 3.85, 7.44], [1.83, 9.21, 7.19], [5.76, 0.02, 5.42], [1.54, 2.33, 9.95], [5.41, 9.08, 7.59], [0.81, 3.91, 6.92], [3.82, 0.73, 6.86], [7.75, 3.2, 2.93], [9.14, 5.36, 7.18], [9.92, 9.09, 2.96]], "Fe": [[8.87, 3.94, 5.11], [4.03, 4.37, 4.18], [2.54, 2.09, 3.67], [1.22, 6.85, 7.11], [3.66, 8.03, 0.93]]}}, "density": {"method": "The volume that VASP's r²SCAN gave after the learned potential's quench.", "known_error": "Against 31 measured amorphous metals it was 3% high on average, and its root-mean-square error in a change was 9%.", "g_per_cm3": 8.5}}